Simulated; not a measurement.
{"formula": "PdZrF6", "space_group": "R-3", "property": "refractive index and optical absorption", "method": {"name": "r²SCAN by independent particles, moved to HSE06's gap, without excitons, local fields, phonons or spin–orbit coupling", "program": "dft", "known_error": "We have no test on magnets, and in our tests on 54 other crystals with direct gaps over 1.2 eV, it missed the refractive index measured below the gap by 3% on average."}, "notes": ["In a magnet one shift for all transitions is crude, and those within an ion's own shell, which colour many such crystals, are missing.", "The onsets share the error of HSE06's gap. In our one test on a magnet of a 4d or 5d metal HSE06's gap was about 2 eV wider than the measured one, and in 44 magnetic insulators of 3d metals it missed by 0.7 eV on average.", "The remaining notes are on the crystal's structure and ground state.", "r²SCAN can choose the wrong magnetic order, or give one to a crystal that really has none."], "caution": "Some of these results are doubtful; see the notes after them.", "values": {"refractive_index_at_long_wavelengths": 1.55, "electronic_permittivity": 2.42, "refractive_index_at_589_nm": 1.57, "refractive_index_at_589_nm_by_polarisation": {"across c": 1.57, "along c": 1.58}, "birefringence_at_long_wavelengths": 0.016, "birefringence_at_589_nm": 0.018, "abbe_number": 41, "onset_of_direct_absorption_at_1_per_μm_eV": 4.4, "onset_above_band_gap_eV": 0.04, "onset_of_direct_absorption_at_10_per_μm_eV": 4.49, "direct_absorption_at_589_nm_per_μm": 0, "efficiency_of_an_ideal_solar_cell_0.5_μm_thick_by_direct_absorption_percent": 0.0}, "structure": {"cell": {"a": 5.393, "c": 14.728}, "sites": [["Pd", "3a", 0, 0, 0], ["Zr", "3b", 0, 0, 0.5], ["F", "18f", 0.0122, 0.3824, 0.2462]], "relaxed_in": "r²SCAN", "starting_structure": "a calculated one from the Materials Project"}, "ground_state": {"method": "r²SCAN", "program": "dft", "energy_above_hull_meV_per_atom": 40, "magnetic_order": "antiferromagnetic"}, "notes_on_the_results": {"notes": ["Every transition is moved up by 1.81 eV, which makes the least direct gap 4.40 eV, as in HSE06. The band gap in HSE06 is 4.37 eV, and without phonons nothing is absorbed between the two.", "The transition across r²SCAN's least direct gap is weak: its Kane energy 2|p|²/m is 0.01 eV, as a mean over polarisations (0.00 across c and 0.03 along c). No transition at that point up to 3.0 eV higher has a mean Kane energy of 1 eV. But absorption is strong just above that gap, so the transition across the least direct gap doesn't describe the edge.", "The polarisations' onsets lie close together: their spread, from where one reaches 1 per μm to where all do, is 0.01 eV.", "Up to 11 eV, the mean ε₂, smoothed, has 6 peaks, of which the lowest in energy and the most prominent are 1.3 at 4.5 eV, 1.9 at 7.6 eV, 3.1 at 8.2 eV and 4.3 at 10.2 eV.", "The order of its spins splits polarisations that the given structure makes alike, so the spread of the onsets is unsure, and the birefringence may owe something to that order.", "The remaining notes are on the crystal's structure and ground state.", "Without a U, the gap in r²SCAN of a compound with moments on an open d shell can be several times too narrow."]}, "run_times": {"this_property": ["HSE06 single point with band energies (16 atoms, 32 k-points, bands at 3 k-points, spin-polarised): 3.0 min on 16 vCPUs (AMD EPYC).", "r²SCAN single point with independent-particle optics, 2 runs (16 atoms, 200 k-points, spin-polarised): 28 s (1 k-point for the optics, 47 empty bands) and 10 min (72 empty bands) on 16 vCPUs.", "Together these used 3.7 vCPU-hours."]}}